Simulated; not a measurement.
{"formula": "Ca2RhZrO6", "space_group": "P2_1/c", "property": "phonon spectrum", "method": {"name": "harmonic phonons by finite displacements in r²SCAN", "program": "The DFT code for the forces and phonopy 4.13 for the interpolation, with our own scripts for the force constants and sums", "known_error": "In our tests on crystals that r²SCAN makes magnetic metals, the highest optical frequency at Γ, without any longitudinal shift, was typically 4% from the measured one and at worst 19% (12 crystals), but it gave a stable ferromagnet (hcp Co) a large imaginary mode in two programs."}, "notes": ["The force constants are from frozen waves at 8 distinct wavevectors, on a superlattice that is at least 10 Å across.", "The electrons are smeared by 0.15 eV, which weakens any anomaly that comes from the Fermi surface.", "The sums over the modes are given whether or not the crystal survives to each temperature, and leave out anharmonicity, thermal expansion, the electrons' part and the spins' part.", "The k-points can move a metal's low modes far: in our tests a denser mesh raised one by half in one metal, and made a large imaginary one real in another.", "The spectrum is that of this magnetic state, and weak moments that the real metal lacks could hide an instability.", "An instability that the Fermi surface causes between the calculated wavevectors could be missed, as could a weak one to a uniform strain.", "The Debye temperature is that of a Debye spectrum with the same mean frequency, and can lie far from the usual one, which rests on the sound waves.", "The dispersion's lines are in the reciprocal axes of the conventional cell, and run from Γ up to the wave that doubles the primitive cell. A point with * is interpolated, which is least sure for the lowest branches, and can make a real mode imaginary.", "Wavevectors q are in the reciprocal axes of the conventional cell.", "The remaining notes are on the crystal's structure and ground state.", "r²SCAN can choose the wrong magnetic order, or give one to a crystal that really has none."], "caution": "Some of these results are doubtful; see the notes after them.", "values": {"has_imaginary_modes": false, "highest_frequency_cm-1": 763, "optical_frequencies_at_gamma_cm-1": [103, 123, 142, 154, 154, 161, 169, 171, 175, 176, 179, 183, 204, 209, 215, 215, 231, 232, 248, 252, 263, 266, 272, 273, 286, 292, 294, 308, 315, 317, 319, 332, 337, 348, 371, 380, 382, 399, 400, 402, 405, 413, 415, 437, 451, 518, 526, 530, 535, 544, 549, 550, 564, 575, 603, 737, 763], "frequencies_at_zone_boundary_cm-1": {"q = (0, 0, 1/2)": [71, 71, 83, 83, 138, 138, 152, 152, 161, 161, 182, 182, 188, 188, 192, 192, 205, 205, 222, 222, 228, 228, 245, 245, 265, 265, 290, 290, 292, 292, 307, 307, 331, 331, 334, 334, 357, 357, 374, 374, 398, 398, 410, 410, 424, 424, 430, 430, 523, 523, 535, 535, 544, 544, 568, 568, 597, 597, 756, 756], "q = (1/2, 0, 0)": [93, 98, 107, 126, 128, 138, 140, 142, 149, 158, 168, 170, 186, 198, 208, 208, 217, 218, 222, 225, 232, 233, 245, 245, 248, 258, 274, 278, 286, 288, 307, 309, 323, 335, 340, 347, 364, 366, 371, 373, 388, 393, 398, 398, 405, 406, 463, 468, 524, 528, 541, 545, 575, 579, 582, 582, 586, 588, 759, 761], "q = (1/2, 0, 1/2)": [98, 98, 110, 110, 136, 136, 142, 142, 148, 148, 165, 165, 197, 197, 201, 201, 211, 211, 218, 218, 227, 227, 244, 244, 266, 266, 276, 276, 295, 295, 309, 309, 329, 329, 346, 346, 365, 365, 370, 370, 375, 375, 401, 401, 443, 443, 447, 447, 531, 531, 545, 545, 559, 559, 577, 577, 590, 590, 755, 755], "q = (1/2, 1/2, 1/2)": [99, 99, 101, 101, 144, 144, 150, 150, 158, 158, 158, 158, 172, 172, 195, 195, 198, 198, 226, 226, 228, 228, 244, 244, 260, 260, 283, 283, 290, 290, 315, 315, 334, 334, 345, 345, 356, 356, 377, 377, 395, 395, 407, 407, 440, 440, 448, 448, 530, 530, 543, 543, 549, 549, 555, 555, 604, 604, 745, 745], "q = (0, 1/2, 1/2)": [100, 100, 123, 123, 124, 124, 141, 141, 146, 146, 183, 183, 195, 195, 214, 214, 214, 214, 231, 231, 237, 237, 244, 244, 257, 257, 278, 278, 285, 285, 293, 293, 334, 334, 342, 342, 358, 358, 366, 366, 395, 395, 409, 409, 419, 419, 456, 456, 533, 533, 546, 546, 575, 575, 577, 577, 585, 585, 762, 762], "q = (0, 1/2, 0)": [103, 103, 111, 111, 135, 135, 146, 146, 149, 149, 173, 173, 182, 182, 200, 200, 207, 207, 222, 222, 244, 244, 250, 250, 265, 265, 285, 285, 290, 290, 298, 298, 332, 332, 337, 337, 353, 353, 377, 377, 396, 396, 407, 407, 427, 427, 450, 450, 537, 537, 549, 549, 554, 554, 579, 579, 585, 585, 756, 756], "q = (1/2, 1/2, 0)": [113, 113, 116, 116, 131, 131, 145, 145, 148, 148, 158, 158, 176, 176, 192, 192, 211, 211, 221, 221, 229, 229, 246, 246, 269, 269, 282, 282, 290, 290, 309, 309, 330, 330, 343, 343, 367, 367, 375, 375, 386, 386, 395, 395, 432, 432, 464, 464, 527, 527, 544, 544, 554, 554, 580, 580, 608, 608, 747, 747]}, "dispersion_cm-1": {"(ζ, 0, 0)": {"ζ = 0": [0, 0, 0, 103, 123, 142, 154, 154, 161, 169, 171, 175, 176, 179, 183, 204, 209, 215, 215, 231, 232, 248, 252, 263, 266, 272, 273, 286, 292, 294, 308, 315, 317, 319, 332, 337, 348, 371, 380, 382, 399, 400, 402, 405, 413, 415, 437, 451, 518, 526, 530, 535, 544, 549, 550, 564, 575, 603, 737, 763], "ζ = 1/4*": [75, 80, 101, 119, 121, 133, 148, 149, 153, 159, 170, 172, 174, 190, 191, 198, 202, 215, 223, 229, 231, 234, 241, 254, 270, 272, 276, 287, 288, 296, 296, 313, 330, 334, 335, 344, 352, 369, 369, 377, 382, 386, 400, 406, 411, 436, 440, 454, 516, 536, 538, 539, 558, 559, 571, 572, 578, 596, 750, 761], "ζ = 1/2": [93, 98, 107, 126, 128, 138, 140, 142, 149, 158, 168, 170, 186, 198, 208, 208, 217, 218, 222, 225, 232, 233, 245, 245, 248, 258, 274, 278, 286, 288, 307, 309, 323, 335, 340, 347, 364, 366, 371, 373, 388, 393, 398, 398, 405, 406, 463, 468, 524, 528, 541, 545, 575, 579, 582, 582, 586, 588, 759, 761]}, "(0, ζ, 0)": {"ζ = 0": [0, 0, 0, 103, 123, 142, 154, 154, 161, 169, 171, 175, 176, 179, 183, 204, 209, 215, 215, 231, 232, 248, 252, 263, 266, 272, 273, 286, 292, 294, 308, 315, 317, 319, 332, 337, 348, 371, 380, 382, 399, 400, 402, 405, 413, 415, 437, 451, 518, 526, 530, 535, 544, 549, 550, 564, 575, 603, 737, 763], "ζ = 1/4*": [59, 62, 108, 120, 123, 131, 147, 153, 158, 163, 164, 173, 177, 181, 185, 199, 202, 214, 219, 233, 236, 241, 253, 258, 267, 276, 282, 285, 288, 296, 298, 310, 322, 329, 333, 335, 348, 366, 377, 380, 396, 400, 404, 406, 412, 424, 446, 452, 525, 531, 546, 546, 549, 551, 557, 571, 577, 597, 746, 761], "ζ = 1/2": [103, 103, 111, 111, 135, 135, 146, 146, 149, 149, 173, 173, 182, 182, 200, 200, 207, 207, 222, 222, 244, 244, 250, 250, 265, 265, 285, 285, 290, 290, 298, 298, 332, 332, 337, 337, 353, 353, 377, 377, 396, 396, 407, 407, 427, 427, 450, 450, 537, 537, 549, 549, 554, 554, 579, 579, 585, 585, 756, 756]}, "(0, 0, ζ)": {"ζ = 0": [0, 0, 0, 103, 123, 142, 154, 154, 161, 169, 171, 175, 176, 179, 183, 204, 209, 215, 215, 231, 232, 248, 252, 263, 266, 272, 273, 286, 292, 294, 308, 315, 317, 319, 332, 337, 348, 371, 380, 382, 399, 400, 402, 405, 413, 415, 437, 451, 518, 526, 530, 535, 544, 549, 550, 564, 575, 603, 737, 763], "ζ = 1/4*": [38, 43, 83, 95, 112, 139, 148, 158, 163, 173, 176, 180, 182, 185, 194, 200, 201, 207, 210, 229, 233, 234, 247, 264, 267, 270, 278, 286, 287, 297, 307, 309, 324, 327, 333, 336, 349, 370, 373, 384, 392, 398, 401, 411, 420, 422, 434, 441, 519, 526, 528, 536, 545, 546, 567, 568, 575, 604, 745, 762], "ζ = 1/2": [71, 71, 83, 83, 138, 138, 152, 152, 161, 161, 182, 182, 188, 188, 192, 192, 205, 205, 222, 222, 228, 228, 245, 245, 265, 265, 290, 290, 292, 292, 307, 307, 331, 331, 334, 334, 357, 357, 374, 374, 398, 398, 410, 410, 424, 424, 430, 430, 523, 523, 535, 535, 544, 544, 568, 568, 597, 597, 756, 756]}}, "density_of_states": {"bin_width_cm-1": 40, "percent_of_modes": [0, 1, 5, 10, 10, 10, 9, 8, 9, 9, 6, 3, 0, 9, 7, 1, 0, 0, 3, 1]}, "mean_frequency_cm-1": 329, "mean_frequency_by_element_cm-1": {"Ca": 199, "Rh": 267, "Zr": 218, "O": 401}, "debye_temperature_of_the_mean_frequency_K": 631, "widest_gap_cm-1": 129, "branch_groups": [{"branches": 48, "range_cm-1": [0, 468], "kinetic_energy_percent": {"O": 51, "Ca": 25, "Zr": 12, "Rh": 11}}, {"branches": 10, "range_cm-1": [514, 608], "kinetic_energy_percent": {"O": 95}}, {"branches": 2, "range_cm-1": [737, 763], "kinetic_energy_percent": {"O": 97}}], "zero_point_energy_meV_per_atom": 61.1, "vibrational_free_energy_meV_per_atom": {"50 K": 61, "100 K": 60, "200 K": 51, "298 K": 35, "600 K": -53, "1000 K": -225}, "vibrational_entropy_J_per_K_mol_atoms": {"50 K": 0.8, "100 K": 4.1, "200 K": 12.4, "298 K": 19.6, "600 K": 35.0, "1000 K": 47.2}, "isochoric_heat_capacity_J_per_K_mol_atoms": {"50 K": 2.2, "100 K": 8.0, "200 K": 16.1, "298 K": 19.9, "600 K": 23.4, "1000 K": 24.4}, "isochoric_specific_heat_at_298_K_J_per_g_K": 0.537, "mean_on_site_force_constant_N_per_m": {"Ca": 106, "Rh": 545, "Zr": 300, "O": 175}, "rms_displacement_along_one_axis_at_298_K_Å": {"Ca": 0.084, "Rh": 0.05, "Zr": 0.058, "O": 0.081}, "rms_displacement_along_one_axis_at_0_K_Å": {"Ca": 0.049, "Rh": 0.028, "Zr": 0.032, "O": 0.057}, "rms_displacement_by_axis_at_298_K_Å": {"Ca": {"a": 0.083, "b": 0.079, "c": 0.088}, "Rh": {"a": 0.05, "b": 0.049, "c": 0.05}, "Zr": {"a": 0.06, "b": 0.057, "c": 0.06}, "O": {"a": 0.08, "b": 0.08, "c": 0.081}}}, "structure": {"cell": {"a": 5.493, "b": 5.648, "c": 9.513, "beta": 124.97}, "sites": [["Ca", "4e", 0.2333, 0.0525, 0.7493], ["Rh", "2a", 0, 0, 0], ["Zr", "2d", 0.5, 0, 0.5], ["O", "4e", 0.1444, 0.211, 0.4496], ["O", "4e", 0.2415, 0.7037, 0.4475], ["O", "4e", 0.3389, 0.0298, 0.2427]], "relaxed_in": "r²SCAN", "starting_structure": "a calculated one from the Alexandria database"}, "ground_state": {"method": "r²SCAN", "program": "dft", "energy_above_hull_meV_per_atom": 34, "magnetic_order": "ferromagnetic"}, "notes_on_the_results": {"notes": ["The zone's boundary is listed only where a wave doubles the cell. The softest mode there has 29% of its kinetic energy on Zr, 24% on Rh, 24% on O and 22% on Ca, and moves the atoms mostly along a.", "It's calculated as a metal, without LO–TO splitting, so if the real crystal has a gap, the top of each band of modes may be too low.", "The forces are those of its calculated ferromagnetic order at 0 K.", "The remaining notes are on the crystal's structure and ground state.", "Without a U, the gap in r²SCAN of a compound with moments on an open d shell can be several times too narrow.", "The ground state leaves out spin–orbit coupling, which is strong on Rh, and can change or remove the moments, and with them the order and any gap."]}, "run_times": {"this_property": ["r²SCAN single point, 145 runs (spin-polarised): from 32 s (20 atoms, 192 k-points) to 6.6 min (40 atoms, 96 k-points) on 16 vCPUs, summing to 4.6 h.", "phonopy, phonon spectrum and thermal properties from given force constants (20 atoms): 2 s on 4 vCPUs (AMD EPYC).", "phonopy, phonon density of states from given force constants (20 atoms): 2 s on 4 vCPUs (AMD EPYC).", "phonopy, phonon dispersion from given force constants (20 atoms): 1 s on 4 vCPUs (AMD EPYC).", "Together these used 73 vCPU-hours."]}}